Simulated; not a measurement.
{"formula": "Na2UPuSe4", "space_group": "P2/m", "property": "band gap", "method": {"name": "HSE06, without phonons or spin–orbit coupling", "program": "dft", "known_error": "We have no test on such magnets, and in our tests on four magnetic dioxides of actinides HSE06 missed the measured gap by 0.3 eV on average."}, "notes": ["The least direct gap is taken within one spin.", "HSE06 with spin–orbit coupling isn't set up here for magnets.", "Spin–orbit coupling, which is left out, splits a partly filled f shell, and may change this gap markedly.", "Coordinates of k are in the reciprocal axes of the conventional cell.", "The remaining notes are on the crystal's structure and ground state.", "A partly filled 5f shell has several states in r²SCAN, and a calculation can end in one that is up to 0.1 eV per atom above the lowest, with another gap and another ranking of the magnetic orders.", "The ground state's moments on uranium and plutonium are the spins alone, without the orbital moments that spin–orbit coupling brings. The real moments on uranium and plutonium, and their order, may be quite different, or they may vanish.", "r²SCAN puts the filled 5f levels of uranium and plutonium too high and the empty ones too low, which can close a gap, and then makes its magnetic order unreliable.", "r²SCAN+rVV10 can give a metal moments that are too large, or that the real one lacks, and can choose the wrong order."], "caution": "The crystal's structure or ground state is in some doubt; see the notes after the results.", "values": {"band_gap_eV": 0.52, "gap_type": "indirect, but nearly direct", "valence_top_at": "zone-boundary point k = (0, 0, 0.5)", "conduction_bottom_at": "Γ", "least_direct_gap_eV": 0.54, "least_direct_gap_at": "Γ", "band_gap_with_spin_orbit_eV": null}, "structure": {"cell": {"a": 7.351, "b": 4.2, "c": 7.264, "beta": 109.42}, "sites": [["Na", "1a", 0, 0, 0], ["Na", "1e", 0.5, 0.5, 0], ["U", "1f", 0, 0.5, 0.5], ["Pu", "1g", 0.5, 0, 0.5], ["Se", "2m", 0.2429, 0, 0.737], ["Se", "2n", 0.2506, 0.5, 0.2608]], "relaxed_in": "r²SCAN+rVV10", "starting_structure": "a calculated one from the Alexandria database"}, "ground_state": {"method": "r²SCAN+rVV10", "program": "dft", "energy_above_hull_meV_per_atom": 0, "band_gap_eV": 0.0, "band_gap_with_spin_orbit_eV": 0.0, "magnetic_order": "ferromagnetic", "kind_of_order_is_decided_in_this_method": false}, "notes_on_the_results": {"notes": ["Both edges belong to the majority spin.", "The structure was relaxed as a metal's, since r²SCAN+rVV10 leaves it no gap.", "The remaining notes are on the crystal's structure and ground state.", "The magnetic order is undecided, since the lowest states are too close to rank with confidence.", "The magnetic order is in doubt, since the runs that ranked the orders may have filled the orbitals differently."]}, "run_times": {"this_property": ["HSE06 single point with band energies, 3 runs (8 atoms, 80 k-points, bands at 5 k-points, spin-polarised): 16 to 20 min each on 16 vCPUs, summing to 52 min.", "PBEsol+U single point, with its SCF unconverged (8 atoms, 12 k-points, spin-polarised): 43 s on 4 vCPUs (Intel Xeon).", "PBEsol+U single point, 2 runs (8 atoms, 12 k-points, spin-polarised): 5 to 64 s each on 4 vCPUs (AMD EPYC).", "PBEsol+U search for the lowest filling of the orbitals (8 atoms, 12 k-points, spin-polarised, light settings): 94 s on 4 vCPUs (Intel Xeon).", "Together these used 14 vCPU-hours."]}}